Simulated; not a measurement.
{"film": "amorphous InGaZnO₄ (cooled at 3 K/ps)", "defect": "one added H", "method": "Plane-wave PAW DFT in VASP 6.6.1, with the potentials In_d, Ga_d_GW, Zn, O and H, at 450 eV, in a periodic amorphous cell of about 72 metal atoms, made self-consistent at the one k-point (¼, ¼, ¼). Each run begins with a rough one in PBEsol, which in a charged cell gives a BRMIX warning, as it starts from neutral atoms. Every run is a single point at a structure that r²SCAN relaxed in our DFT code, in a cell that a learned potential had quenched. A defect's structure is a minimum from a search about one site. It needn't be the lowest there, nor its charge the stable one. The cell has one defect for about 100 O, and a uniform background cancels any charge. Its O are matched to the perfect film's by the least movement, which also names any vacant site, and a distance from the defect is from the nearest of that site and its H. r²SCAN and LAK are meta-GGAs, and HSE06 is a screened hybrid. A shift is a core electron's binding energy, as XPS sees it, less its element's mean in the perfect cell. An initial-state shift has no hole, and is that of the depth of r²SCAN's 1s level, for the metals too. A shift with the hole comes from the cost in total energy of taking an electron from one atom's O 1s, In 3d, Ga 2p or Zn 2p shell and out of the cell, while the valence electrons relax, without spin, and the atoms and the other core electrons are held. That cost less the 1s level's depth is set against its mean over eight O, or two atoms of that metal, drawn at random from the perfect cell, and the difference is added to the initial-state shift. A defect's cell is aligned with the perfect one on the levels of the half of the atoms that lie furthest from the defect. The atoms described are any hydroxyl's O, the nearest metal to any H on metal and, where electrons are trapped, the nearby metal or pair of metals whose spheres gain most s electrons in r²SCAN. Beside an H, those must also match the metals that hold the electrons in our DFT code. If that leaves no O or no metal, the most changed one is added, which is that within 4 Å whose 1s level the defect moves most, up or down. In, Ga and Zn count as bonded to O within 2.65, 2.35 and 2.5 Å, and to H within 2.45, 2.2 and 2.25, and H to O within 1.3.", "film's_making": "The film is modelled by 8 cubic, periodic and stoichiometric cells of 168 atoms, with no surface and no hydrogen of their own. A learned potential cooled each from a melt, at 3 K/ps from 1,900 to 700 K, at no pressure. r²SCAN relaxed the cells to zero pressure, though a cube keeps a shear stress of about 1 GPa, and aged them: it put a vacancy (neutral, and +2) or a proton at each O, or a hydride beside each metal atom, relaxed, undid that and relaxed again, and kept any form that was over 0.04 eV lower with no O–O or metal–metal bond. A wider search can still find lower ones. A sputtered or ALD film isn't made so, and its structure may differ.", "known_errors": "An initial-state shift can have the wrong sign beside a defect: in our first 450 or so defects, r²SCAN's hole added 0.4 to 1.0 eV at a hydroxyl, and took 0.3 to 1.0 eV from a metal with trapped electrons, 0.2 ± 0.1 from a hydride's metal and 0.1 ± 0.2 from an O beside a vacancy. Beside a charged defect that was alone, with no free carriers, the shifts would be roughly 0.2 eV higher for each positive charge and lower for each negative one, which can be 100% of them, and that isn't added. The few drawn atoms leave the zero of the shifts with a hole unsure by about 0.04 eV, or 8% of a shift of 0.5 eV. In five defects' cells, a cutoff of 600 eV or four k-points moved r²SCAN's shifts by at most 0.01 eV, or 2% of their mean size. Between gases, such shifts were within about 5% of those of PySCF with all electrons, though each metal had only two or three gases. No larger cell was tried, and no second code has repeated a film.", "lab_check": "Against hydroxyls' measured O 1s shifts in eight crystalline hydroxides and oxyhydroxides, r²SCAN's were 14% (0.16 eV) off on average, mostly too small, which passes our bar of 25%. LAK's and HSE06's were 12% off. In amorphous InGaZnO₄, ZnGa₂O₄ and ZnAl₂O₄, seven separations of O 1s from a metal's line, less the same in that metal's own oxide, were 92% (0.23 eV) off in r²SCAN, which misses that bar, though the sources themselves scatter by 0.1 to 0.3 eV. The shifts of metal–metal bonds in GaSe and InSe had the right sign and were 33% too small, but are too few for a test. No shift at a vacancy or a hydride was checked.", "series": "XPS shifts: added H atoms in amorphous InGaZnO₄ (cooled at 3 K/ps)", "cell": {"name": "cell 5, site 73", "atoms_with_no_defect": "In24 Ga24 Zn24 O96", "side_Å": 12.88, "film's_density_g/cm³": 5.88}, "charge": "−1", "hydrogen_is": "H on metal", "atoms_within_4_Å_of_the_defect_or_described_below,_by_their_numbers_in_this_cell,_xyz_in_Å": "H 168: 0.00 0.00 0.00; In 19: -1.01 0.55 1.25; Zn 67: 0.89 1.32 -1.87; Ga 32: 1.27 -1.92 -1.42; Ga 46: -1.74 -0.54 -2.04; O 73: -1.03 1.20 -2.27; O 147: 2.00 -1.95 0.26; O 100: -0.42 -1.81 -2.15; O 158: 2.04 2.02 -0.27; O 141: 1.91 -0.31 -2.18; O 155: -2.79 -0.96 -0.58; O 161: -0.13 2.31 2.02; O 77: -0.34 -2.53 1.94; O 75: -2.86 1.60 0.77; O 107: -1.81 -0.29 2.97; Ga 25: 3.30 1.23 0.78; O 143: -0.80 3.59 -0.48; In 0: 0.99 3.54 0.69; Ga 47: 1.32 -3.29 1.34; In 9: -2.47 2.65 -1.24; O 166: 2.92 0.48 2.45", "about_this_form": ["This form came from a search for H on metal, which usually isn't the lowest at this charge: in r²SCAN a hydroxyl beside a metal–metal bond is often lower.", "The film doesn't go back once this defect is undone, so its changes include a lasting rearrangement."], "atoms": [{"line": "O 1s of atom 100", "is": "the most changed O within 4 Å", "neighbours_(and_how_many_O_each_metal_has)": "Ga at 1.83 Å (4 O), Ga at 1.84 Å (4 O), In at 2.25 Å (6 O)", "from_the_defect_Å": 2.84, "in_the_perfect_film": "Ga at 1.90 Å (4 O), Ga at 2.02 Å (5 O), In at 2.03 Å (4 O), Zn at 2.36 Å (5 O)", "moved_from_there_Å": 2.31, "initial-state_shift_in_r²SCAN_eV": -0.69, "of_which_the_change_from_the_perfect_film_eV": -1.13, "shift_with_the_hole_eV": {"r²SCAN": -0.63, "LAK": -0.62, "HSE06": -0.65}}, {"line": "In 3d of atom 19", "is": "the nearest metal to an H on metal", "neighbours": "O at 2.07, 2.11 and 2.18 Å; H at 1.70 Å; nearest metal Ga at 3.32 Å", "from_the_defect_Å": 1.7, "in_the_perfect_film": "O at 2.03, 2.06, 2.09 and 2.18 Å; nearest metal Ga at 3.24 Å", "moved_from_there_Å": 0.11, "initial-state_shift_in_r²SCAN_eV": 0.67, "of_which_the_change_from_the_perfect_film_eV": -0.12, "shift_with_the_hole_eV": {"r²SCAN": 0.55, "LAK": 0.54, "HSE06": 0.57}}], "other_atoms_within_4_Å": {"columns": "the atom (and its neighbours), its distance from the defect in Å, its initial-state shift in r²SCAN, and the change in that from the perfect film, in eV", "rows": ["Zn 67 (4 O, was 5 O) 2.45 0.08 0.26", "Ga 32 (4 O) 2.70 -0.32 -0.07", "Ga 46 (4 O, was 5 O) 2.73 -0.46 -0.62", "O 73 (In2GaZn) 2.77 0.06 0.23", "O 147 (Ga2Zn) 2.80 -0.08 -0.04", "O 158 (InGaZn2) 2.88 0.34 -0.04", "O 141 (InGaZn) 2.92 -0.40 -0.12", "O 155 (InGaZn) 3.01 -0.20 0.01", "O 161 (In2Ga) 3.07 -0.15 -0.20", "O 77 (InGaZn) 3.20 -0.50 -0.23", "O 75 (In3Ga) 3.37 0.65 -0.06", "O 107 (InGaZn2) 3.49 0.71 -0.08", "Ga 25 (4 O) 3.61 -0.18 -0.05", "O 143 (In2Zn2) 3.71 -0.19 0.07", "In 0 (5 O) 3.74 -0.02 0.00", "Ga 47 (5 O) 3.79 -0.34 -0.09", "In 9 (5 O) 3.83 0.36 -0.10", "O 166 (Ga3) 3.84 0.10 -0.02"]}, "initial-state_shifts_in_r²SCAN_of_the_cell's_96_O": {"mean_change_from_the_perfect_film_of_the_12_within_4_Å_eV": -0.14, "greatest_eV": {"here": 0.71, "at_the_same_sites_in_the_perfect_film": 0.79}, "number_over_+0.8_eV": {"here": 0, "at_the_same_sites_in_the_perfect_film": 0}}, "rough_addition_to_the_shifts_beside_the_defect_if_it_were_alone,_with_no_background_or_free_carriers,_as_a_point_charge_in_the_film's_calculated_static_permittivity_eV": -0.2, "mean_seconds_for_one_hole_on_16_vCPUs,_with_the_last_two_starting_from_r²SCAN's_orbitals": {"the start in PBEsol": 306, "r²SCAN": 507, "LAK": 513, "HSE06": 3384}, "run_times": ["r²SCAN ground state, with core levels and field gradients, in VASP, 2 runs (168 to 169 atoms): 675 to 863 s each on 16 vCPUs (AMD EPYC).", "single points with a core hole in r²SCAN, then LAK, then HSE06, in VASP, 2 runs (169 atoms): 3,989 to 5,435 s each on 16 vCPUs (AMD EPYC, Intel Xeon).", "LAK ground state, with core levels and field gradients, in VASP (169 atoms): 1,087 s on 16 vCPUs (AMD EPYC).", "HSE06 ground state, with core levels and field gradients, in VASP (169 atoms): 5,231 s on 16 vCPUs (AMD EPYC)."]}